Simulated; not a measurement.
{"formula": "YPdAl", "space_group": "P-62m", "property": "orbital make-up of the electronic states", "method": {"name": "r²SCAN, with Löwdin's projections of the states", "program": "our DFT code", "known_error": "In our tests on 61 crystals, our DFT code and VASP agreed within 0.05 eV on a centre and 1 point on a share nine times in ten, but another choice of orbitals often changes a share by 10 to 60% of itself, and typically moves a centre by 0.1 eV, or by 0.3 for an early metal's d and 0.7 for a metal's p."}, "notes": ["Our DFT code projects the states on free atoms' orbitals, made orthogonal by Löwdin's method, and our own script averages over energy, so counts and shares are approximate.", "A shell's centre is the mean energy of the middle 80% of its filled states, over all its element's atoms, and its marks are the means around their 10% and 90% points. Its count includes its share of the bonds, so a formally empty shell has one too.", "Energies are from the Fermi level, and states are counted down to −12 eV, or −17 for Y 4d and Al 3p. A shell may have gaps between its marks, so its centre is a mean and needn't be a level. Weight in a distant band can pull a mark far out, and the centre too.", "Densities of states are of both spins, and are converged to about 5%, except beside narrow peaks and in dips. Those at the Fermi level are averaged over about 0.1 eV, so beside a steep edge they take in its tail.", "The rest of the states lies in shells that aren't named, such as most elements' outer s, or in no orbital, as between the atoms. Most metals' empty p shells aren't projected on, so their neighbours' counts and shares take in part of that weight.", "The d shell of Y is wide enough to take in part of the neighbours' states, so its weight in the filled states and at the Fermi level can be too high.", "The remaining notes are on the crystal's structure and ground state.", "A real form can lie above another if it is made at high pressure or temperature. DFT can also misrank two forms, as r²SCAN puts rutile above anatase, and hcp Co above bcc."], "caution": "The crystal's structure or ground state is in some doubt; see the notes after the results.", "structure": {"cell": {"a": 7.082, "c": 4.112}, "sites": [["Y", "3f", 0.4155, 0, 0], ["Pd", "1a", 0, 0, 0], ["Pd", "2d", "1/3", "2/3", 0.5], ["Al", "3g", 0.7661, 0, 0.5]], "relaxed_in": "r²SCAN", "starting_structure": "a calculated one from the Materials Project"}, "values": {"filled_shells": {"Y 4d": {"electrons_per_atom": 2.0, "centre_eV": -2.29, "lower_mark_eV": -5.1, "upper_mark_eV": -0.2}, "Pd 4d": {"electrons_per_atom": 9.3, "centre_eV": -3.67, "lower_mark_eV": -4.6, "upper_mark_eV": -2.7}, "Al 3p": {"electrons_per_atom": 2.3, "centre_eV": -2.56, "lower_mark_eV": -5.6, "upper_mark_eV": -0.3}}, "states_at_the_fermi_level_per_eV_per_atom": 0.67, "mean_states_per_eV_per_atom_in_ranges_from_the_fermi_level": {"−1.5 to 0 eV": 0.51, "−0.3 to 0 eV": 0.66, "0 to 0.3 eV": 0.58, "0 to 1.5 eV": 0.48}, "shares_at_the_fermi_level_percent": {"Y 4d": 42, "Al 3p": 34, "Pd 4d": 10, "the rest": 14}, "states_at_the_fermi_level_per_eV_per_atom_of_its_element": {"Y 4d": 0.84, "Pd 4d": 0.2, "Al 3p": 0.68}}, "ground_state": {"method": "r²SCAN", "program": "our DFT code", "energy_above_hull_meV_per_atom": 15, "magnetic_order": "none"}, "notes_on_the_results": {"notes": ["Within 1.5 eV of the Fermi level the density of states, per eV and atom and averaged over about 0.1 eV, is highest (0.73) at −0.55 eV. It stays above half of that from −1.13 to +1.03 eV. Within 1.5 eV of the Fermi level it is lowest (0.25) at −1.40 eV.", "The remaining notes are on the crystal's structure and ground state.", "The crystal lies 15 meV per atom above another structure of this formula, one from the Materials Project in space group Pnma."]}, "run_times": {"this_property": ["Our DFT code, r²SCAN single point with density of states (9 atoms, 324 k-points, 1,936-point k-mesh for the density of states): 20 s on 16 vCPUs (AMD EPYC)."]}}